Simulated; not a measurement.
{"formula": "BaNi(SeO4)2", "space_group": "R-3", "property": "relaxed structure and formation energy", "method": {"name": "r²SCAN+U (U = 2.4 eV on Ni)", "program": "dft", "known_error": "On oxides and halides with a U in our tests, it missed measured formation enthalpies by 0.03 eV per atom and volumes by 1% on average. Its competing phases and elements may have used any of our builds. Put on one zero, their energies agreed within 0.13 meV per atom in nine of ten, but about one magnetic run in fifty ended in another state."}, "notes": ["A learned potential took the relaxation's first steps, and DFT finished it. No distortion of lower symmetry was looked for, except any that an order of spins or orbitals brings, so the crystal may be unstable against one.", "The hull is built from a list of measured and predicted phases of these elements, in the same method. Most of those were relaxed by a learned potential and then loosely by DFT, which in a few left the potential's cell as it was.", "The energies of the metals with a U, and of O₂, F₂ and Cl₂, each have a shift that is fitted to measured formation enthalpies.", "A label such as O1 counts that element's sites, in the structure's order.", "The formation energy is relative to bcc Ba, Ni's fitted energy, trigonal Se and O₂'s fitted energy.", "Our list of phases has no other structure of this formula, so none was compared.", "In our tests on oxides of divalent Mn or Ni, the gap in r²SCAN with a U was mostly too narrow, by up to 1.8 eV.", "r²SCAN+U can choose the wrong magnetic order, or give one to a crystal that really has none."], "caution": "Some of these results are doubtful; see the notes after them.", "structure": {"cell": {"a": 5.002, "c": 22.605}, "sites": [["Ba", "3a", 0, 0, 0], ["Ni", "3b", 0, 0, 0.5], ["Se", "6c", 0, 0, 0.2403], ["O", "6c", 0, 0, 0.3135], ["O", "18f", 0.0096, 0.3551, 0.8875]], "relaxed_in": "r²SCAN+U (U = 2.4 eV on Ni)", "before_relaxation": {"source": "a calculated one from the Alexandria database", "space_group": "R-3", "cell": {"a": 5.066, "c": 23.223}, "sites": [["Ba", "3a", 0, 0, 0], ["Ni", "3b", 0, 0, 0.5], ["Se", "6c", 0, 0, 0.2397], ["O", "6c", 0, 0, 0.3121], ["O", "18f", 0.0069, 0.3548, 0.8872]]}}, "values": {"formation_energy_eV_per_atom": -1.459, "energy_above_hull_meV_per_atom": 21, "band_gap_eV": 3.94, "gap_is_direct": false, "least_direct_gap_eV": 4.25, "density_g_per_cm3": 4.9, "volume_Å3_per_atom": 13.61, "magnetic_order": "ferromagnetic", "kind_of_order_is_decided_in_this_method": false, "net_moment_μB_per_formula_unit": 2.0, "dimensions_of_bonding": 3, "is_polar": false, "nearest_neighbours_Å": {"Se–O": 1.65, "Ni–O": 2.07, "Ba–O": 2.92}, "neighbours": {"Ba": "12 O (6 at 2.92 and 6 at 3.09 Å) [distorted BaO₁₂ cuboctahedron]", "Ni": "6 O at 2.07 Å [NiO₆ octahedron]", "Se": "4 O at 1.65 Å [SeO₄ tetrahedron, angles 105 to 113°]", "O1": "1 Se at 1.65 Å and 3 Ba at 2.92 Å", "O2": "1 Se at 1.65 Å, 1 Ni at 2.07 Å (Se–O–Ni 127°) and 1 Ba at 3.09 Å"}, "lowest_mixture_of_other_formulas": [{"formula": "BaSeO4", "space_group": "Pnma", "share_of_atoms": 0.5, "formation_energy_eV_per_atom": -1.973, "structure_is_from": "the Materials Project"}, {"formula": "NiSeO4", "space_group": "Cmcm", "share_of_atoms": 0.5, "formation_energy_eV_per_atom": -0.986, "structure_is_from": "the Materials Project"}], "energy_above_that_mixture_meV_per_atom": 21}, "notes_on_the_results": {"notes": ["Through its 12 O, Ba shares edges with 6 Ba and 6 Se, and corners with 6 Ni. Through its 6 O, Ni shares corners with 6 Ba and 6 Se. Through its 4 O, Se shares edges with 3 Ba, and corners with 3 Ni.", "The relaxed crystal is itself among the listed phases, one from Alexandria.", "The magnetic order is undecided, since the lowest states are too close to rank with confidence.", "The gap depends on the order: in r²SCAN+U and on the same k-points, another state, with opposed spins and no net moment, has a gap that is 0.06 eV wider.", "Occupations of the d shells' natural orbitals, out of 1 for each spin, with U = 2.4 eV on Ni: Ni, majority 1.00 × 3, 0.99 × 2 and minority 1.00, 0.99 × 2, 0.12 × 2.", "The band gap is indirect, from the zone-boundary point k = (0.5, 0, 0.5) to Γ. Both edges of the gap belong to the majority spin. The least direct gap within one spin lies at Γ. Here k is in the reciprocal axes of the conventional cell."]}, "run_times": {"relaxation_and_ground_state": ["The learned potential PET-OMat, first guess at the structure, which DFT may not use (12 atoms): 8 s on 4 vCPUs (AMD EPYC).", "r²SCAN+U single point, 8 runs: from 3 s (12 atoms, 49 k-points, light settings) to 15 s (24 atoms, 25 k-points, spin-polarised, light settings) on 4 vCPUs, summing to 66 s.", "r²SCAN+U single point, 3 runs (spin-polarised): from 8 s (24 atoms, 128 k-points) to 13 s (24 atoms, 32 k-points, light settings) on 16 vCPUs, summing to 33 s.", "r²SCAN+U relaxation (12 atoms, 64 k-points, spin-polarised, 7 steps): 12 s on 4 vCPUs (AMD EPYC 9R45).", "r²SCAN+U single point with band energies, 2 runs (12 atoms, 256 k-points, spin-polarised): 18 s (bands at 25 k-points) and 25 s (bands at 69 k-points) on 16 vCPUs (Intel Xeon).", "Together these used 26 vCPU-minutes."]}}